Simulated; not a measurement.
{"formula": "ZrB2", "space_group": "P6/mmm", "property": "relaxed structure and ground state", "method": {"name": "r²SCAN+D3", "program": "dft", "in_general": "The crystal is relaxed with density functional theory in a plane-wave PAW code, using r²SCAN+D3, with spin. That is r²SCAN, a meta-GGA functional, with the D3(BJ) correction for dispersion forces. DFT starts from a learned potential's guess (PET-MAD or PET-OMat) where that lies near the starting structure, and from the starting structure too where the guess goes far. A few collinear magnetic orders are tried wherever a moment survives, and the relaxation keeps the starting symmetry unless such an order lowers it. All this is at 0 K, for perfectly ordered crystals, without zero-point energy, spin–orbit coupling or a Hubbard U. D3 adds an attraction between pairs of atoms, whose strength goes by their elements and their numbers of neighbours. It is used with Becke–Johnson damping and without its three-body term. D4 has one, but its pair terms differ too, since they depend on charges and have other fitted numbers. In the binding between layers, chains or molecules, that difference outweighed the triples in about half of 38 crystals that we compared. For some elements the pairs' strength can change abruptly with the number of neighbours, which put steps of up to 75 meV per atom in the energies of their measured crystals as we scaled the cells. Such steps turned up with Cr, Mn, Fe, Co, Ni, Ge, Mo, Tc, Ru, Pd, In, Sn, W, Re, Tl and Pb, though seldom with some of them."}, "values": {"volume_Å3_per_atom": 10.16, "density_g_per_cm3": 6.15, "formation_energy_eV_per_atom": -1.097, "band_gap_eV": 0.0, "magnetic_order": "none"}, "structure": {"cell": {"a": 3.156, "c": 3.534}, "sites": [["Zr", "1a", 0, 0, 0], ["B", "2d", "1/3", "2/3", 0.5]], "relaxed_in": "r²SCAN+D3", "starting_structure": "a measured one from the Crystallography Open Database", "before_relaxation": {"space_group": "P6/mmm", "cell": {"a": 3.165, "c": 3.52}, "sites": [["Zr", "1a", 0, 0, 0], ["B", "2d", "1/3", "2/3", 0.5]]}}, "measured": ["Measured at an unlisted temperature: a = 3.165 Å and c = 3.520 Å (Inorganic Materials (USSR) 8, 669, 1972; COD 1510856). The relaxed volume is 0.2% smaller."], "notes_on_the_results": {"notes": ["Relaxed ZrB₂: space group P6/mmm, 3 atoms in the primitive cell, 10.16 Å³ per atom, 6.15 g/cm³", "Neighbours: Zr has 12 B at 2.54 Å and 8 Zr (6 at 3.16 and 2 at 3.53 Å). B has 3 B at 1.82 Å and 6 Zr at 2.54 Å.", "Formation energy: −1.097 eV per atom, from ω-Zr (space group P6/mmm; r²SCAN+D3 puts this form 16 meV per atom lower than hcp Zr) and α-rhombohedral B (space group R-3m).", "Magnetism: no moments. No lower state came from starting with parallel spins.", "Band gap (r²SCAN+D3): none, so it is a metal. Its electrons could fill whole bands, but these overlap the next by at least 1.16 eV. The density of states at the Fermi level, averaged over about 0.1 eV, is 0.09 per eV per atom."]}, "run_times": {"this_calculation": ["r²SCAN+D3 single point, 4 runs (3 atoms): from 1 s (1,210 k-points, light settings) to 3 s (1,210 k-points, spin-polarised, light settings) on 4 vCPUs (AMD EPYC), summing to 8 s.", "r²SCAN+D3 relaxation, 2 runs (3 atoms): 8 s (1,584 k-points, 5 steps) and 16 s (8,379 k-points, 6 steps) on 4 vCPUs (AMD EPYC).", "r²SCAN+D3 single point with band energies (3 atoms, 1,617 k-points, bands at 500 k-points): 5 s on 4 vCPUs (AMD EPYC).", "s-dftd3, D3 dispersion energies at several volumes (3 atoms): 1 s on 4 vCPUs (AMD EPYC).", "Together these used 2.5 vCPU-minutes."]}}